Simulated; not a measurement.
{"formula": "Nb6Cu7", "space_group": "R-3m", "property": "electric field gradients and quadrupole couplings", "method": {"name": "r²SCAN", "program": "dft", "known_error": "In our tests on 74 crystals, none a known magnet or with a U, 83 quadrupole couplings lay typically 10% from the measured ones, but small ones can be far off, and in four salts with nearly degenerate d orbitals Fe's Mössbauer splittings were mostly 1.6 to 3 times too large."}, "notes": ["The gradients are for atoms at rest. Vzz is the tensor's principal value of largest size. A coupling is the size of eQVzz/h, for the isotope's tabulated quadrupole moment Q (Stone, IAEA, INDC(NDS)-0833, 2021). A site's number counts its element's sites in the structure's order.", "The gradients are those of the magnetic state, whose order, uneven filling of the orbitals or slight distortion can give a site a gradient or an asymmetry that the structure's symmetry forbids. Where it makes a site's atoms differ, the largest is given. An NQR line leaves out the hyperfine field of that order, which would split it.", "The remaining notes are on the crystal's structure and ground state.", "r²SCAN can give a metal moments that are too large, or that the real one lacks, and can choose the wrong order."], "caution": "Some of these results are doubtful; see the notes after them.", "values": {"sites": {"Nb1": {"Vzz_1e21_V_per_m2": -1.13, "asymmetry": 0.0, "isotope": "93Nb", "quadrupole_coupling_size_MHz": 8.75, "highest_NQR_line_MHz": 1.46}, "Nb2": {"Vzz_1e21_V_per_m2": 1.96, "asymmetry": 0.0, "isotope": "93Nb", "quadrupole_coupling_size_MHz": 15.1, "highest_NQR_line_MHz": 2.52}, "Nb3": {"Vzz_1e21_V_per_m2": 10.8, "asymmetry": 0.0, "isotope": "93Nb", "quadrupole_coupling_size_MHz": 83.9, "highest_NQR_line_MHz": 14.0}, "Cu1": {"Vzz_1e21_V_per_m2": 0.59, "asymmetry": 0.0, "Vzz_axis": "along c", "isotope": "63Cu", "quadrupole_coupling_size_MHz": 3.12, "highest_NQR_line_MHz": 1.56}, "Cu2": {"Vzz_1e21_V_per_m2": 0.33, "asymmetry": 0.41, "Vzz_axis": "along c", "isotope": "63Cu", "quadrupole_coupling_size_MHz": 1.75, "highest_NQR_line_MHz": 0.901}}}, "structure": {"cell": {"a": 4.943, "c": 26.608}, "sites": [["Nb", "6c", 0, 0, 0.1689], ["Nb", "6c", 0, 0, 0.3482], ["Nb", "6c", 0, 0, 0.4541], ["Cu", "3a", 0, 0, 0], ["Cu", "18h", 0.1662, 0.8338, 0.7418]], "relaxed_in": "r²SCAN", "starting_structure": "a calculated one from the Open Quantum Materials Database"}, "ground_state": {"method": "r²SCAN", "program": "dft", "energy_above_hull_meV_per_atom": 36, "magnetic_order": "ferromagnetic"}, "notes_on_the_results": {"notes": ["At Cu1, a coarser mesh of k-points changes the gradient by 6%.", "By Löwdin's projections, Cu1's d orbitals hold 9.68 electrons, and dxy + dx²−y² − (dxz + dyz)/2 − dz² is −0.02, with z along the axis of Vzz; Cu2's d orbitals hold 9.66 electrons, and dxy + dx²−y² − (dxz + dyz)/2 − dz² is +0.03, with z along the axis of Vzz. These counts move charge from anions to cations, so they compare only between sites with like neighbours, and to about 0.03 electron. A positive imbalance makes Vzz more positive, but uneven p orbitals, which aren't counted, often outweigh it.", "At Nb1, Nb2 and Nb3, a coarser mesh of k-points may change the gradient by up to a quarter, or by 0.04 × 10²¹ V/m² where it is small."]}, "run_times": {"this_property": ["r²SCAN single point with electric field gradients, 2 runs (13 atoms, spin-polarised): 36 s (500 k-points) and 59 s (1,323 k-points) on 16 vCPUs (AMD EPYC).", "r²SCAN single point (13 atoms, 784 k-points, spin-polarised): 57 s on 16 vCPUs (AMD EPYC).", "Together these used 41 vCPU-minutes."]}}